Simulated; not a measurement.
{"formula": "Ba2SrGe6", "space_group": "Immm", "property": "Bader charges", "method": {"name": "r²SCAN, with Bader's analysis of the density", "program": "our DFT code", "known_error": "In our tests on over 100 crystals, our DFT code's and VASP's mean charges of an element differed by 0.01 e in the median, and by about 0.3 e at most, in perchlorates, where our DFT code's match a calculation with all the electrons."}, "notes": ["Sites are numbered by element in the order of the structure's list, and are given only where an element's atoms differ by 0.05 e or more.", "A Bader charge is not an oxidation state: in a salt it's usually smaller, and in an alloy it also counts how the atoms share the space.", "Our own script averages the atoms' charges, and gives any maximum of the density on a bond between two like atoms of a non-metal or metalloid to those atoms.", "Electrons between the atoms, as in an electride, count as an atom's unless the density has a maximum there."], "values": {"mean_charges_e": {"Ba": 1.33, "Sr": 1.38, "Ge": -0.67}, "charges_of_unlike_sites_e": {"Ge1": -0.54, "Ge2": -0.74}, "mean_basin_volumes_Å3": {"Ba": 30.3, "Sr": 20.6, "Ge": 32.4}}, "structure": {"cell": {"a": 4.767, "b": 7.06, "c": 16.356}, "sites": [["Ba", "4i", 0, 0, 0.3246], ["Sr", "2b", 0, 0.5, 0.5], ["Ge", "4g", 0, 0.3274, 0], ["Ge", "8l", 0, 0.1734, 0.1325]], "relaxed_in": "r²SCAN", "starting_structure": "a calculated one from the Alexandria database"}, "ground_state": {"method": "r²SCAN", "program": "our DFT code", "energy_above_hull_meV_per_atom": 85, "magnetic_order": "none"}, "run_times": {"this_property": ["Our DFT code, r²SCAN single point with Bader charges (9 atoms, 432 k-points): 67 s on 4 vCPUs (Intel Xeon)."]}}